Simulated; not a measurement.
{"formula": "La4OsRhCl2", "space_group": "P2/m", "property": "relaxed structure and formation energy", "method": {"name": "r²SCAN+rVV10", "program": "our DFT code"}, "notes": ["A learned potential took the relaxation's first steps, and DFT finished it. No distortion of lower symmetry was looked for, except any that an order of spins or orbitals brings, so the crystal may be unstable against one.", "The values with spin–orbit coupling rest on a further run, with no atom moved. All the others leave it out. In our tests on six compounds, our DFT code and VASP differed by 0.01 eV per atom on average in the coupling's effect on the formation energy.", "The hull is built from a list of measured and predicted phases of these elements, in the same method. Most of those were relaxed by a learned potential and then loosely by DFT, which in a few left the potential's cell as it was.", "In our tests the cohesive energies of 22 transition metals missed by 0.4 eV per atom on average, and a compound carries its elements' errors in proportion.", "The states at the Fermi level are averaged over about 0.1 eV.", "A label such as La1 counts that element's sites, in the structure's order.", "The formation energy is relative to double hcp La, hcp Os, fcc Rh and Cl₂ molecules.", "Our list of phases has no other structure of this formula, so none was compared."], "values": {"formation_energy_eV_per_atom": -1.281, "energy_above_hull_meV_per_atom": 0, "cohesive_energy_eV_per_atom": 5.53, "band_gap_eV": 0.0, "states_at_fermi_level_per_eV_per_atom": 0.4, "unenhanced_sommerfeld_coefficient_mJ_per_K2_per_mol_of_atoms": 0.93, "density_g_per_cm3": 6.91, "volume_Å3_per_atom": 27.64, "magnetic_order": "none", "formation_energy_with_spin_orbit_eV_per_atom": -1.266, "band_gap_with_spin_orbit_eV": 0.0, "states_at_fermi_level_with_spin_orbit_per_eV_per_atom": 0.39, "dimensions_of_bonding": 3, "is_polar": false, "nearest_neighbours_Å": {"La–Os": 2.8, "La–Rh": 2.86, "La–Cl": 3.21}, "neighbours": {"La1": "1 Os at 2.80 Å, 2 Rh at 2.86 Å and 3 Cl (2 at 3.24 and 1 at 3.28 Å)", "La2": "2 Os at 2.84 Å, 1 Rh at 2.87 Å and 3 Cl (1 at 3.21 and 2 at 3.25 Å)", "Os": "6 La (2 at 2.80 and 4 at 2.84 Å) [octahedron, angles 87 to 93°]", "Rh": "6 La (4 at 2.86 and 2 at 2.87 Å) [octahedron, angles 86 to 94°]", "Cl1": "6 La (2 at 3.21 and 4 at 3.24 Å) [ClLa₆ octahedron, angles 78 to 102°]", "Cl2": "6 La (4 at 3.25 and 2 at 3.28 Å) [ClLa₆ octahedron, angles 79 to 101°]"}, "shortest_distances_of_other_pairs_Å": {"La–La": 3.9}, "lowest_mixture_of_other_formulas": [{"formula": "La6Os2RhCl3", "space_group": "C2/m", "share_of_atoms": 0.75, "formation_energy_eV_per_atom": -1.213, "structure_is_from": "Alexandria"}, {"formula": "La2RhCl", "space_group": "R-3m", "share_of_atoms": 0.25, "formation_energy_eV_per_atom": -1.456, "structure_is_from": "Alexandria"}], "energy_above_that_mixture_meV_per_atom": -8}, "structure": {"cell": {"a": 7.117, "b": 4.123, "c": 7.899, "beta": 107.45}, "sites": [["La", "2m", 0.2588, 0, 0.7941], ["La", "2n", 0.2317, 0.5, 0.209], ["Os", "1a", 0, 0, 0], ["Rh", "1e", 0.5, 0.5, 0], ["Cl", "1f", 0, 0.5, 0.5], ["Cl", "1g", 0.5, 0, 0.5]], "relaxed_in": "r²SCAN+rVV10", "before_relaxation": {"source": "a calculated one from the Alexandria database", "space_group": "P2/m", "cell": {"a": 7.187, "b": 4.165, "c": 8.018, "beta": 107.4}, "sites": [["La", "2m", 0.2593, 0, 0.7964], ["La", "2n", 0.23, 0.5, 0.2061], ["Os", "1a", 0, 0, 0], ["Rh", "1e", 0.5, 0.5, 0], ["Cl", "1f", 0, 0.5, 0.5], ["Cl", "1g", 0.5, 0, 0.5]]}}, "notes_on_the_results": {"notes": ["Through its 3 Cl, each La shares edges with 3 La, and corners with 9 La (La–Cl–La 78 to 180°). That count leaves out Os and Rh.", "The relaxed crystal is itself among the listed phases, one from Alexandria.", "No lower state came from starting with parallel spins."], "on_the_method": {"known_error": "On compounds with a large volume per atom in our tests, it missed measured formation enthalpies by 0.06 eV per atom and volumes by 1.7% on average. Its competing phases and elements may have used any of our builds. Put on one zero, their energies agreed within 0.13 meV per atom in nine of ten, but about one magnetic run in fifty ended in another state."}}, "run_times": {"relaxation_and_ground_state": ["The learned potential PET-MAD, first guess at the structure, which DFT may not use (8 atoms): 9 s on 4 vCPUs (Intel Xeon).", "Our DFT code, r²SCAN+rVV10 single point, 2 runs (8 atoms): 7 s (144 k-points, light settings) and 9 s (48 k-points, spin-polarised) on 4 vCPUs (AMD EPYC).", "Our DFT code, r²SCAN+rVV10 single point, 3 runs (8 atoms): from 9 s (144 k-points, spin-polarised, light settings) to 40 s (384 k-points) on 16 vCPUs (Intel Xeon), summing to 62 s.", "Our DFT code, r²SCAN+rVV10 relaxation (8 atoms, 168 k-points, 5 steps): 16 s on 16 vCPUs (Intel Xeon).", "Our DFT code, r²SCAN+rVV10 single point with band energies (8 atoms, 210 k-points, bands at 281 k-points): 17 s on 16 vCPUs (Intel Xeon).", "Our DFT code, r²SCAN+rVV10 single point with density of states (8 atoms, 96 k-points, 768-point k-mesh for the density of states): 13 s on 16 vCPUs (Intel Xeon).", "Our DFT code, r²SCAN+rVV10+SOC single point with density of states (8 atoms, 96 k-points, 768-point k-mesh for the density of states): 61 s on 16 vCPUs (Intel Xeon).", "Together these used 47 vCPU-minutes."]}}